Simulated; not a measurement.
{"formula": "Mg3AgIn2", "space_group": "P4/mmm", "property": "electric field gradients and quadrupole couplings", "method": {"name": "r²SCAN", "program": "dft", "known_error": "In our tests on 74 crystals, 83 quadrupole couplings of various elements lay typically 10% from the measured ones, and within 25% four times in five, though small ones can be far off."}, "notes": ["The gradients are for atoms at rest. Vzz is the tensor's principal value of largest size. A coupling is the size of eQVzz/h, for the isotope's tabulated quadrupole moment Q (Stone, IAEA, INDC(NDS)-0833, 2021). A site's number counts its element's sites in the structure's order.", "Spin–orbit coupling is left out, which can move the gradients at and beside In. In our tests it moved some heavy elements' by next to nothing, and Bi's in Bi₂Se₃ by over half."], "caution": "Some of these results are doubtful; see the notes after them.", "structure": {"cell": {"a": 3.32, "c": 11.517}, "sites": [["Mg", "1a", 0, 0, 0], ["Mg", "2g", 0, 0, 0.3583], ["Ag", "1d", 0.5, 0.5, 0.5], ["In", "2h", 0.5, 0.5, 0.1781]], "relaxed_in": "r²SCAN", "starting_structure": "a calculated one from the Alexandria database"}, "values": {"sites": {"Mg1": {"Vzz_1e21_V_per_m2": 0.22, "asymmetry": 0.0, "isotope": "25Mg", "quadrupole_coupling_size_MHz": 1.06, "highest_NQR_line_MHz": 0.319}, "Mg2": {"Vzz_1e21_V_per_m2": 0.23, "asymmetry": 0.0, "isotope": "25Mg", "quadrupole_coupling_size_MHz": 1.09, "highest_NQR_line_MHz": 0.326}, "Ag": {"Vzz_1e21_V_per_m2": 3.59, "asymmetry": 0.0}, "In": {"Vzz_1e21_V_per_m2": -2.84, "asymmetry": 0.0, "Vzz_axis": "along c", "isotope": "115In", "quadrupole_coupling_size_MHz": 53.1, "highest_NQR_line_MHz": 8.85}}}, "ground_state": {"method": "r²SCAN", "program": "dft", "energy_above_hull_meV_per_atom": 18, "magnetic_order": "none"}, "notes_on_the_results": {"notes": ["At In, a coarser mesh of k-points changes the gradient by 11%.", "By Löwdin's projections, In's p orbital along the axis of Vzz holds 1.12 electrons, and the two across it 0.87 each on average. These counts move charge from anions to cations, so they compare only between sites with like neighbours, and to about 0.03 electron. In our tests such counts followed large changes of a gradient, but not always those of about 10%.", "At Mg1, Mg2 and Ag, a coarser mesh of k-points may change the gradient by up to a quarter, or by 0.04 × 10²¹ V/m² where it is small.", "The remaining notes are on the crystal's structure and ground state.", "The crystal's relaxation moved far from the starting structure."]}, "run_times": {"this_property": ["r²SCAN single point with electric field gradients (6 atoms, 3,240 k-points): 5 s on 16 vCPUs (AMD EPYC).", "r²SCAN single point with electric field gradients (6 atoms, 1,452 k-points): 9 s on 4 vCPUs (AMD EPYC).", "r²SCAN single point (6 atoms, 726 k-points): 7 s on 4 vCPUs (AMD EPYC).", "Together these used 2.4 vCPU-minutes."]}}